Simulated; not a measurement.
{"formula": "Na2YNpTe4", "space_group": "P2/m", "property": "Mössbauer parameters", "of": {"nucleus": "237Np"}, "method": {"name": "r²SCAN+rVV10", "program": "dft", "known_error": "In our tests its isomer shifts missed 6 measured ones by 6 mm/s on average, of a range of 92."}, "notes": ["The parameters are for atoms at rest. They are calculated with harder PAW data than usual. Velocities are for the γ ray of 59.54 keV. The coupling is eQVzz, for the ground level's tabulated quadrupole moment Q of +3886 mb (Stone, IAEA, INDC(NDS)-0833, 2021).", "The isomer shift is against NpAl₂, from the density at the nucleus by a straight line that is fitted to the measured shifts of 6 sites. So few sites, of which only one is in a metal, make the known error itself unsure. The one of Np(VI) was missed by 16 mm/s when it was left out of the fit. We haven't compared this nucleus's calculated couplings with measured ones.", "Spin–orbit coupling is left out, which can move the gradients at and beside Np and Te. In our tests it moved some heavy elements' by next to nothing, and Bi's in Bi₂Se₃ by over half.", "The gradients are those of the magnetic state, whose order, uneven filling of the orbitals or slight distortion can give a site a gradient or an asymmetry that the structure's symmetry forbids.", "The remaining notes are on the crystal's structure and ground state.", "A partly filled 5f shell has several states in r²SCAN, and a calculation can end in one that is up to 0.1 eV per atom above the lowest, with another gap and another ranking of the magnetic orders.", "The ground state's moments on neptunium are the spins alone, without the orbital moments that spin–orbit coupling brings. The real moments on neptunium, and their order, may be quite different, or they may vanish.", "The ground state's two gaps alone don't show whether spin–orbit coupling has inverted the bands.", "With moments on an open 5f shell, the gap in r²SCAN+rVV10 was typically one to two thirds of HSE06's in our tests, both without spin–orbit coupling, which may narrow them.", "With spin–orbit coupling a gap in r²SCAN+rVV10 is usually too narrow, unless the bands are inverted, so it needn't be nearer the real one than the gap without.", "r²SCAN+rVV10 can choose the wrong magnetic order, or give one to a crystal that really has none."], "caution": "The crystal's structure or ground state is in some doubt; see the notes after the results.", "structure": {"cell": {"a": 7.741, "b": 4.455, "c": 7.846, "beta": 109.06}, "sites": [["Na", "1a", 0, 0, 0], ["Na", "1e", 0.5, 0.5, 0], ["Y", "1f", 0, 0.5, 0.5], ["Np", "1g", 0.5, 0, 0.5], ["Te", "2m", 0.2401, 0, 0.7368], ["Te", "2n", 0.2469, 0.5, 0.2596]], "relaxed_in": "r²SCAN+rVV10", "starting_structure": "a calculated one from the Alexandria database"}, "values": {"sites": {"Np": {"isomer_shift_mm_per_s": 24, "quadrupole_coupling_mm_per_s": null}}}, "ground_state": {"method": "r²SCAN+rVV10", "program": "dft", "energy_above_hull_meV_per_atom": 2, "magnetic_order": "antiferromagnetic", "kind_of_order_is_decided_in_this_method": false}, "notes_on_the_results": {"notes": ["At Np the calculation gives a quadrupole coupling eQVzz of −7.27 mm/s, from Vzz = −3.71 at 53° to its shortest bond (to Te) and η = 0.50, with Vzz in 10²¹ V/m².", "No quadrupole coupling is given as a value, since the f shell may be partly filled, and this calculation can't be relied on for which of its orbitals are filled.", "No hyperfine field is given, since at Np it usually comes mostly from the 5f electrons' orbital moment, which needs spin–orbit coupling.", "The remaining notes are on the crystal's structure and ground state.", "Its orders lie further apart than couplings of spins could put them, mostly by their fillings of the 5f orbitals, so the order is in doubt."]}, "run_times": {"this_property": ["r²SCAN+rVV10 single point with electric field gradients (16 atoms, 72 k-points, spin-polarised, 800 eV cutoff): 5.8 min on 16 vCPUs (AMD EPYC)."]}}